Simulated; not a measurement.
{"formula": "Fr3Rb2AuSb2", "space_group": "R-3m", "property": "refractive index and optical absorption", "method": {"name": "r²SCAN+rVV10 by independent particles, moved to HSE06's gap, without excitons, local fields, phonons or spin–orbit coupling", "program": "dft", "known_error": "In our tests on 54 crystals with direct gaps over 1.2 eV, it missed the refractive index measured below the gap by 3% on average, while Abbe numbers were about a quarter too high, and absorption near the edge was often only half the measured."}, "notes": ["If p, d or f levels of Au and Sb form a band edge, spin–orbit coupling mixes them, which can brighten a weak or forbidden transition, though not one that parity forbids.", "The onsets share the error of HSE06's gap. In our tests on 150 semiconductors to which it gave 1 to 4 eV, HSE06 missed the measured gap by 0.3 eV on average, and was up to about 1 eV too narrow in ionic ones.", "The remaining notes are on the crystal's structure and ground state.", "Nearly all the compounds of Fr from which the hull is built are copies of like elements' compounds, so a missing competing phase is likelier than usual.", "Without spin–orbit coupling, a narrow gap in r²SCAN+rVV10 of a compound of Sb, Te, Hg or Tl can be too wide as well as too narrow.", "With spin–orbit coupling a gap in r²SCAN+rVV10 is usually too narrow, so it needn't be nearer the real one than the gap without."], "caution": "Some of these results are doubtful; see the notes after them.", "values": {"refractive_index_at_long_wavelengths": 2.69, "electronic_permittivity": 7.24, "refractive_index_at_589_nm": 3.83, "refractive_index_at_589_nm_by_polarisation": {"across c": 3.2, "along c": 4.87}, "birefringence_at_long_wavelengths": 0.439, "birefringence_at_589_nm": 1.67, "abbe_number": null, "onset_of_direct_absorption_at_1_per_μm_eV": 1.82, "onset_above_band_gap_eV": 0.51, "onset_of_direct_absorption_at_10_per_μm_eV": 2.02, "direct_absorption_at_589_nm_per_μm": 11, "efficiency_of_an_ideal_solar_cell_0.5_μm_thick_by_direct_absorption_percent": 18.0}, "structure": {"cell": {"a": 6.356, "c": 29.586}, "sites": [["Fr", "3a", 0, 0, 0], ["Fr", "6c", 0, 0, 0.1387], ["Rb", "6c", 0, 0, 0.284], ["Au", "3b", 0, 0, 0.5], ["Sb", "6c", 0, 0, 0.4098]], "relaxed_in": "r²SCAN+rVV10", "starting_structure": "a guess, made by putting other elements into another crystal's structure, with its cell estimated from like compounds, by learned potentials and a fit to DFT's volumes"}, "ground_state": {"method": "r²SCAN+rVV10", "program": "dft", "energy_above_hull_meV_per_atom": 0, "magnetic_order": "none"}, "notes_on_the_results": {"notes": ["Every transition is moved up by 0.17 eV, which makes the least direct gap 1.72 eV, as in HSE06. The band gap in HSE06 is 1.31 eV, and without phonons nothing is absorbed between the two.", "The transition across r²SCAN+rVV10's least direct gap, at Γ, is forbidden or nearly so: its Kane energy 2|p|²/m is under 0.01 eV. The first transition at that point whose mean Kane energy is 1 eV or more lies 0.22 eV higher.", "The polarisations' onsets lie close together: their spread, from where one reaches 1 per μm to where all do, is 0.01 eV.", "Up to 9 eV, the mean ε₂, smoothed by 0.1 eV, has peaks of 10 at 2.7 eV and 5.6 at 5.0 eV.", "Light of 589 nm lies above the direct gap, so the index there is the real part of a complex one, which we haven't tested and which can change fast with the wavelength. The mean index doesn't rise from 656 nm to 486, where it is 3.62 and 3.27, so it has no Abbe number.", "Sunlight (AM1.5G) offers 35.6 mA/cm² above the band gap of 1.31 eV, of which a film 500 nm thick on a mirror, with no reflection at its front, absorbs 19.6 by direct transitions. With only the radiative loss of a perfect absorber with that gap, a film's efficiency would be 18.0%. With so indirect a gap a real film also absorbs with a phonon's help, as silicon does, and could be far more efficient.", "Spin–orbit coupling, which is left out, narrows the least direct gap by 0.17 eV, and may move the onsets by as much."]}, "run_times": {"this_property": ["HSE06 single point with band energies (8 atoms, 49 k-points, bands at 4 k-points): 13 s on 32 vCPUs (AMD EPYC).", "r²SCAN+rVV10 single point with independent-particle optics, 2 runs (8 atoms, 49 k-points): 42 s (1 k-point for the optics, 19 empty bands) and 3.8 min (58 empty bands, k·p interpolation between the k-points) on 4 vCPUs (Intel Xeon).", "Together these used 25 vCPU-minutes."]}}